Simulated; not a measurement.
{"material": "Ruddlesden–Popper Sr₂TiO₄ with 2 K for Sr and 2 Ta for Ti in 4 formula units, in the lowest arrangement found, stress-free", "wanted": "its permittivity, soft modes and gap, as a capacitor's dielectric", "series": ["Ruddlesden–Popper Sr₂TiO₄ with n times 1 K for Sr and 1 Ta for Ti, in the lowest arrangement found, stress-free: the share changes"], "method": "Plane-wave PAW DFT in VASP 6.6.1 (a patched build, r10), at 0 K and without spin, in a neutral periodic cell, Sr₆K₂Ti₂Ta₂O₁₆. It has a cutoff of 600 eV, mostly the GW potentials, a correction for Pulay stress, and 8 k-points, moved a quarter of a step off Γ. The learned potential PET-MAD relaxed all 18 distinct arrangements of the added and missing atoms. It then searched for distortions from 192 shaken starts, and PBEsol relaxed its lowest 6 minima and went on from the lowest. The arrangements had two searches, of which the second and longer favoured symmetric ones, and replaced the first only if PBEsol put it 3 meV per formula unit lower. As the cell repeats, its added K and Ta atoms form endless sheets of sites under 4 Å apart. Each functional relaxed the atoms and the lattice itself, and went on downhill wherever a vibration at Γ was unstable, alone or with a strain, whose stiffness was taken from the learned potential. So only distortions with this cell's period were tried. Force constants are by central differences: along all 81 directions in PBEsol, and along the soft and polar ones (20 in r²SCAN+rVV10 and 20 in the LDA) in the others, with PBEsol's between the rest. Optical permittivities and Born charges are by perturbation theory, which VASP doesn't have for meta-GGAs. So each permittivity that is labelled r²SCAN+rVV10 has that functional's structure and forces, but PBEsol's optical part and Born charges on that structure. For fields of 1 MV/cm, the atoms are relaxed at fixed strain under the field's forces on their zero-field Born charges, with the symmetry that the field leaves. Gaps are on a finer mesh through Γ. A hybrid's is for the r²SCAN+rVV10 structure, as PBEsol's gap there plus the hybrid's change from it on a coarse mesh. The dielectric-dependent hybrid is PBE0 with its share of exact exchange set to 1 over PBEsol's mean optical permittivity there.", "definitions": "Permittivities are relative and at fixed strain, for one domain with classical ions at 0 K, and have no part from moving walls, hopping defects or carriers. a, b and c are the conventional axes of the ideal Ruddlesden–Popper structure, as this cell deforms them. Where it shears them, values along a, b and c are along the three perpendicular directions that lie nearest to them. A mean is a third of the trace. A numerical range is for every force constant being 0.1 eV/Å² stiffer or softer, and a permittivity is given as over a value where a direction that carries a dipole is too flat to resolve. The permittivity between two fields is the change in electric displacement over the change in field, each applied to the relaxed cell. An axis's soft mode is the lowest transverse vibration that gives at least a tenth of the ions' permittivity along it, or else the one that gives most. Where several give about a tenth, a slight change in the forces can change which that is. A negative frequency is an imaginary one. A polar distortion is one that allows a polarisation which the ions on their ideal sites wouldn't, and may be only a dopant's off-centring. Shifts are from the nearest ideal sites, less the anions' mean shift. Their polarisation has no part from the electrons, and includes that of the atoms that move around a dopant or vacancy, which isn't ferroelectricity. Space groups hold within 0.012 Å, and coordinations are Hoppe's effective ones. A cell's framework is the bonds of the cations on Ti's sites, up to 1.3 times each one's mean length. The cell counts as its phase while it keeps most of the ideal framework's bonds, gains few others, and keeps roughly its shape, so it may be tilted, distorted, or rebuilt around a dopant.", "known_errors": ["Against measurements, where the first method is judged by marks that were set beforehand. In these checks alone, a cell with any polar distortion counts as having a 1/ε of 0, since none of the measured crystals is ferroelectric.", "1/ε of titanates and KTaO₃ at room temperature, in r²SCAN+rVV10, PBEsol and the LDA: 5 values are off by a mean 46%, 61% and 32%, or with signs −43%, −61% and −12% (mark 20%). That misses. Scored again afterwards, with each polar cell's own permittivity: 5 values are off by a mean 36%, 42% and 32%, or with signs −33%, −41% and −12%.", "1/ε of rutile, titanates and BaZrO₃ under 50 K, in r²SCAN+rVV10, PBEsol and the LDA: 6 values are off by a mean 32%, 49% and 31%, or with signs −27%, −49% and −2.7% (mark 20%). That misses.", "1/ε between undoped oxides or their axes, in r²SCAN+rVV10, PBEsol and the LDA: 20 changes are off by 23%, 24% and 26% of their mean size (mark 50%); the sign is right in 20, 20 and 20 of 20 (mark 80%). That passes. Scored again afterwards, with each polar cell's own permittivity: 20 changes are off by 24%, 26% and 26% of their mean size; the sign is right in 20, 19 and 20 of 20.", "1/ε with doping or alloying, in rutile, perovskites and MgO, where Al in rutile has only a sign, in r²SCAN+rVV10, PBEsol and the LDA: 7 changes are off by 132%, 122% and 136% of their mean size (mark 50%); the sign is right in 8, 5 and 7 of 10 (mark 80%). That misses. Scored again afterwards, with each polar cell's own permittivity: 7 changes are off by 62%, 72% and 63% of their mean size; the sign is right in 8, 6 and 7 of 10.", "Whether a crystal, alloy or strained film is ferroelectric when cold, in r²SCAN+rVV10, PBEsol and the LDA: it's right in 17, 15 and 17 of 19 (mark 80%). That passes.", "SrTiO₃'s permittivity between ±1 MV/cm at room temperature, from a fit that is probably extrapolated, and which of two directions in rutile a field lowers more, in r²SCAN+rVV10, PBEsol and the LDA: 1 value is off by 39%, 54% and 17%, or with signs 39%, 54% and 17% (mark 30%); the sign is right in 1, 1 and 1 of 1 (mark 100%). That misses.", "Undoped oxides' soft modes at room temperature, in r²SCAN+rVV10, PBEsol and the LDA: 11 values are off by a mean 17%, 27% and 15%, or with signs −14%, −27% and −9% (mark 15%). That misses.", "Undoped oxides' lattice constants at room temperature, in r²SCAN+rVV10, PBEsol and the LDA: 12 values are off by a mean 0.2%, 0.3% and 1.2%, or with signs −0.2%, −0.3% and −1.2% (mark 0.5%). That passes.", "Undoped oxides' optical permittivity, which for the first method is PBEsol's on its structure, in r²SCAN+rVV10, PBEsol and the LDA: 7 values are off by a mean 15%, 16% and 15%, or with signs 15%, 16% and 15% (mark 10%). That misses.", "Undoped oxides' gaps, mostly optical ones, in HSE06, the dielectric-dependent hybrid, r²SCAN+rVV10, PBEsol and the LDA: 18 values are off by a mean 8%, 6%, 29%, 42% and 40%, or with signs −2.6%, 3.0%, −29%, −42% and −40% (mark 10%); 11 changes are off by 38%, 20%, 38%, 48% and 43% of their mean size (mark 50%); the sign is right in 10, 11, 10, 9 and 10 of 11 (mark 80%). That passes.", "A ferroelectric cell's permittivity is that of one frozen domain. So a dopant or strain that makes it more polar can lower it here, and yet raise it at room temperature, by bringing the Curie point nearer. No such permittivity has a check against measurements.", "A finer k-mesh moved a soft mode's force constant by up to 0.1 eV/Å² in rutile, anatase and SrTiO₃, which is about 3% of a permittivity of 100, and 30% of one of 1,000. Equivalent axes can differ by as much. Four cases were repeated whole on finer meshes, which moved their gaps by under 1%.", "In the first 63 repeats in Quantum ESPRESSO, with other potentials, PBEsol's 1/ε differed by a median 3%. Soft crystals differed more: KTaO₃'s permittivity was about 330 here and 2,500 there, and BaO's 109 and 75.", "A doped cell is one arrangement, and not an average over them. So the arrangement, and the cell's shape, can decide the sign of a change, and of a trend with the share.", "The learned potential slightly favours polar forms. Of the first 135 cells that were searched again from another seed, two ended lower, by 1 and 4 meV per formula unit. "], "doubts": ["Some of these results are doubtful; see the notes after them."], "static_permittivity_along_a_b_c": {"r²SCAN+rVV10": [144, 144, 13.7], "PBEsol": [306, 306, 14.5], "LDA": [314, 314, 13.7]}, "mean_static_permittivity": {"r²SCAN+rVV10": 101}, "principal_static_permittivities": {"r²SCAN+rVV10": [13.7, 144, 144], "PBEsol": [14.5, 166, 445], "LDA": [13.7, 314, 314]}, "optical_permittivity_along_a_b_c": {"PBEsol on the r²SCAN+rVV10 structure": [4.68, 4.68, 4.33], "PBEsol": [4.66, 4.66, 4.33], "LDA": [4.39]}, "along b (the most polarisable axis in PBEsol)": {"static_permittivity's_numerical_range": {"r²SCAN+rVV10": [124, 175], "PBEsol": [198, 1210], "LDA": [211, 690]}, "permittivity_between_fields_of_±1_MV_per_cm": {"r²SCAN+rVV10": 87.2, "PBEsol": 122, "LDA": 104}, "polarisation_gained_in_each_field_uC_per_cm2": {"r²SCAN+rVV10": [7.63, 7.63], "PBEsol": [7.5, 13.92], "LDA": [9.14, 9.14]}, "energy_stored_in_each_field_J_per_cm3": {"r²SCAN+rVV10": [3.15, 3.15], "PBEsol": [2.87, 3.12]}}, "soft_mode_along_a_b_c_per_cm": {"r²SCAN+rVV10": [55, 55, 120], "PBEsol": [33, 33, 113], "LDA": [39, 39, 124]}, "its_share_of_the_ions'_permittivity": {"r²SCAN+rVV10": [0.19, 0.19, 0.18], "PBEsol": [0.63, 0.63, 0.21], "LDA": [0.79, 0.79, 0.16]}, "the_cell's_lowest_and_highest_optical_vibration_per_cm": {"PBEsol": [20, 944]}, "gap_eV": {"r²SCAN+rVV10": 2.13, "PBEsol": 1.66, "LDA": 1.53, "HSE06": 3.09, "dielectric-dependent hybrid": 3.58}, "dielectric-dependent_hybrid's_share_of_exact_exchange": 0.219, "space_group": {"r²SCAN+rVV10": "P4mm, whose arrangement is itself polar", "PBEsol": "Cm, with a polar distortion", "LDA": "P4mm, whose arrangement is itself polar"}, "a_b_c_A": {"r²SCAN+rVV10": [3.926, 3.926, 12.772], "PBEsol": [3.928, 3.928, 12.729], "LDA": [3.891, 3.891, 12.584]}, "angles_deg": {"r²SCAN+rVV10": [90.0, 90.0, 90.0], "PBEsol": [90.1, 89.9, 90.0], "LDA": [90.0, 90.0, 90.0]}, "volume_per_formula_unit_A3": {"r²SCAN+rVV10": 98.45, "PBEsol": 98.22, "LDA": 95.27}, "mean_polar_shift_of_Ti_along_a_b_c_A": {"r²SCAN+rVV10": [0.0, 0.0, 0.027], "PBEsol": [-0.027, 0.027, 0.036], "LDA": [0.0, 0.0, 0.028]}, "polarisation_of_the_ions'_shifts_by_formal_charges_uC_per_cm2": {"r²SCAN+rVV10": 3.0}, "mean_angle_at_the_anions_that_join_octahedra_deg": {"r²SCAN+rVV10": 174.6, "PBEsol": 174.4, "LDA": 174.4}, "what_explains_them_in_r²SCAN+rVV10": {"by_element": {"Sr": {"mean_bond_A": 2.689, "shortest_bond_A": 2.383, "coordination": 8.6, "largest_shift_A": 0.13, "mean_PBEsol_born_charge_along_a_b_c_e": [2.4, 2.4, 2.59]}, "K": {"mean_bond_A": 2.763, "shortest_bond_A": 2.51, "coordination": 8.5, "largest_shift_A": 0.18, "mean_PBEsol_born_charge_along_a_b_c_e": [1.11, 1.11, 1.45]}, "Ti": {"mean_bond_A": 1.96, "shortest_bond_A": 1.903, "coordination": 5.9, "largest_shift_A": 0.03, "mean_PBEsol_born_charge_along_a_b_c_e": [6.79, 6.79, 4.75]}, "Ta": {"mean_bond_A": 1.967, "shortest_bond_A": 1.894, "coordination": 5.8, "largest_shift_A": 0.06, "mean_PBEsol_born_charge_along_a_b_c_e": [7.8, 7.8, 5.94]}, "O": {"largest_shift_A": 0.1, "mean_PBEsol_born_charge_along_a_b_c_e": [-2.86, -2.86, -2.49]}}, "framework's_bonds": {"ideal": 24, "lost": 0, "new": 0}, "valence_edge": {"over_the_mean_potential_at_the_oxygen_cores_eV": 122.06, "elements'_shares": {"O": 0.94}}, "conduction_edge": {"over_the_mean_potential_at_the_oxygen_cores_eV": 124.18, "elements'_shares": {"Ta": 0.94}}}, "changes": {"from": "Ruddlesden–Popper Sr₂TiO₄, stress-free", "1000 over the mean static permittivity": {"r²SCAN+rVV10": -8.9, "PBEsol": -10.6, "LDA": -14.8, "methods_agree_on_the_sign": "yes"}, "the permittivity between fields of ±1 MV/cm along the most polarisable axis": {"r²SCAN+rVV10": 19.8, "PBEsol": 39.9, "LDA": 38.2, "methods_agree_on_the_sign": "yes"}, "the gap, in eV": {"r²SCAN+rVV10": -0.3, "PBEsol": -0.34, "LDA": -0.46, "HSE06": -0.46, "dielectric-dependent hybrid": -0.24, "methods_agree_on_the_sign": "yes"}}, "r²SCAN+rVV10_structure": {"cell_A": [[3.926, 3.926, 0.0], [3.926, -3.926, 0.0], [0.0, 0.0, -12.772]], "fractional_positions": {"Sr": "0.0000 0.5000 0.1538; 0.5000 0.0000 0.1538; 0.0000 0.0000 0.6424; 0.0000 0.0000 0.3572; 0.5000 0.5000 0.6424; 0.5000 0.5000 0.3572", "K": "0.0000 0.5000 0.8443; 0.5000 0.0000 0.8443", "Ti": "0.0000 0.5000 0.4988; 0.5000 0.0000 0.4988", "Ta": "0.0000 0.0000 0.9964; 0.5000 0.5000 0.9964", "O": "0.0000 0.5000 0.6478; 0.0000 0.5000 0.3404; 0.2500 0.2500 0.4966; 0.0000 0.0000 0.1602; 0.0000 0.0000 0.8481; 0.5000 0.0000 0.6478; 0.5000 0.0000 0.3404; 0.2500 0.2500 0.0087; 0.2500 0.7500 0.4966; 0.2500 0.7500 0.0087; 0.7500 0.2500 0.4966; 0.7500 0.7500 0.4966; 0.5000 0.5000 0.1602; 0.5000 0.5000 0.8481; 0.7500 0.7500 0.0087; 0.7500 0.2500 0.0087"}}, "notes_on_the_results": {"doubts": ["In PBEsol and the LDA a vibration that carries a dipole is so soft that the static permittivity along b (the most polarisable axis in PBEsol) is uncertain by more than 20%.", "The cell has a polar distortion in PBEsol but not in r²SCAN+rVV10 and the LDA, so their static permittivities may lie on opposite sides of a polar instability.", "In PBEsol a field of 1 MV/cm seems to switch the cell to another polarisation or form, which may even lie slightly lower, so the permittivity between the fields includes that jump, and may not be reversible.", "In r²SCAN+rVV10, PBEsol and the LDA the cell is polar, so its permittivity may be a frozen ferroelectric's, and far from that at room temperature.", "In PBEsol and the LDA a vibration is so flat that the space group, and the directions of any tilts or polarisation, aren't settled."]}, "run_times": ["a search with the learned potential PET-MAD (28 atoms): 112 s on 16 vCPUs (AMD EPYC).", "a search with the learned potential PET-MAD (28 atoms): 192 s on 32 vCPUs (AMD EPYC).", "PBEsol relaxation in VASP, 7 runs (28 atoms): 203 to 582 s each on 16 vCPUs (AMD EPYC, Intel Xeon).", "PBEsol forces on displaced atoms in VASP, 4 runs (28 atoms): 1,039 to 1,291 s each on 16 vCPUs (AMD EPYC).", "r²SCAN+rVV10 relaxation in VASP (28 atoms): 2,188 s on 16 vCPUs (AMD EPYC).", "PBEsol permittivity and Born charges by perturbation theory in VASP, 2 runs (28 atoms): 1,159 to 1,408 s each on 16 vCPUs (AMD EPYC).", "r²SCAN+rVV10 forces on displaced atoms in VASP, 2 runs (28 atoms): 696 to 1,173 s each on 16 vCPUs (AMD EPYC).", "r²SCAN+rVV10 relaxation under constant forces in VASP, 2 runs (28 atoms): 729 to 1,420 s each on 16 vCPUs (AMD EPYC, Intel Xeon).", "r²SCAN+rVV10 levels on a fine mesh in VASP (28 atoms): 571 s on 16 vCPUs (AMD EPYC).", "PBEsol relaxation under constant forces in VASP, 2 runs (28 atoms): 388 to 827 s each on 16 vCPUs (AMD EPYC).", "PBEsol levels on a fine mesh in VASP, 2 runs (28 atoms): 333 to 378 s each on 16 vCPUs (AMD EPYC).", "LDA relaxation in VASP (28 atoms): 959 s on 16 vCPUs (AMD EPYC).", "LDA forces on displaced atoms in VASP (28 atoms): 587 s on 16 vCPUs (AMD EPYC).", "LDA permittivity and Born charges by perturbation theory in VASP (28 atoms): 950 s on 16 vCPUs (AMD EPYC).", "LDA relaxation under constant forces in VASP (28 atoms): 399 s on 16 vCPUs (AMD EPYC).", "LDA levels on a fine mesh in VASP (28 atoms): 232 s on 16 vCPUs (AMD EPYC).", "HSE06 single point in VASP (28 atoms): 1,521 s on 32 vCPUs (AMD EPYC).", "dielectric-dependent hybrid single point in VASP (28 atoms): 1,278 s on 32 vCPUs (AMD EPYC)."]}